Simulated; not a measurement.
{"series": "Crystals of Nb with 2 ligands bound by 1 N, 2 ligands bound by 2 N", "what_changes": "the ligands, or the crystal's form", "about": "These values are gathered from the members' own records, and the series may have further members that aren't given here. A pair of members is compared in the methods that have both. The methods disagree on it if two put it in opposite orders, each by more than any stated margin, and it's otherwise too close to tell if one is within that margin. Signs are counted likewise. A percentage is null where the mean size is within the margin. Agreement between methods doesn't show that they're right.", "quantities": [{"quantity": "the static energy of sublimation, in kJ/mol", "methods_and_checks": ["Plane-wave PAW DFT in VASP 6.6.1, at 520 eV, without spin–orbit coupling. rev-vdW-DF2 relaxed the crystal, with its cell and in its starting symmetry unless a mode at Γ proved clearly unstable, and the free molecule. r²SCAN-D4, r²SCAN+rVV10 and, in all but the dearest crystals, PBE0-D4 are single points on those structures. The compound is taken to stay this crystal and to evaporate whole: melting, other crystal forms, the loss of a ligand and decomposition weren't calculated, so a value doesn't show that it can be sublimed. In a check against measurements, rev-vdW-DF2 met our marks for enthalpies and temperatures, but missed our mark for changes between like compounds. They're mostly halides, carbonyls, cyclopentadienyls and β-diketonates, with no amide or alkoxide. Some vibrations, single points and gases' shapes were redone after its first scores. On 69 measured crystals the enthalpy's mean error was 13% in rev-vdW-DF2, 13% in r²SCAN-D4, 19% in r²SCAN+rVV10 and 11% in PBE0-D4, with biases of +8%, +3%, +17% and +3%. Part of that is the measurements', as two of one compound differ by 13% on average, in the 39 that have several. In rev-vdW-DF2 the change between 92 like pairs was off by 14 kJ/mol (81% of its mean size), with the right sign in 40 of the 53 changes of 10 kJ/mol or more. On 29, the kelvins at which a measured pressure is reached were off by 8%, 12%, 8% and 12%, in that order of methods, and the pressures by a mean 1.0, 1.6, 1.0 and 1.7 powers of ten. For the 16 metal-organics, hypothetical packings included, log10 of the calculated pressure over the measured one averaged +1.2, +1.9, +0.1 and +2.4, and 9 M(acac)3's entropies of sublimation were 12 to 20% too high, which r²SCAN+rVV10's high enthalpies offset. Hypothetical packings were off by 24% in 25 enthalpies and 15% in 6 temperatures, in rev-vdW-DF2. The worst temperature, ZrBr4's, was off by -44%."], "members": [{"member": "Nb(C5H15N2Si)2(NtBu)(NMe2) (C5H15N2Si is CN(C)[N-][Si](C)(C)C; NtBu is CC(C)(C)[N-2]; NMe2 is C[N-]C) in P2_1/c, hypothetical, packed as its analogue in COD 4333213", "rev-vdW-DF2": 127.4, "r²SCAN-D4": 111.9, "r²SCAN+rVV10": 130.5, "PBE0-D4": 107.0}, {"member": "Nb(C5H15N2Si)2(NHtBu)(NtBu) (C5H15N2Si is CN(C)[N-][Si](C)(C)C; NHtBu is CC(C)(C)[NH-]; NtBu is CC(C)(C)[N-2]) in P2_1/c, COD 4333214", "rev-vdW-DF2": 131.5, "r²SCAN-D4": 113.0, "r²SCAN+rVV10": 132.9, "PBE0-D4": 107.8}], "agreement": {"margin": 2.0, "all methods": {"on_each_member's_sign": {"agree": 2, "disagree": 0}, "on_each_pair's_order": {"agree": 0, "disagree": 0, "too_close_to_tell": 1}}, "r²SCAN-D4 against rev-vdW-DF2": {"on_each_member's_sign": {"agree": 2, "disagree": 0}, "on_each_pair's_order": {"agree": 0, "disagree": 0, "too_close_to_tell": 1}, "mean_difference": -17.0, "mean_absolute_difference_as_percent_of_the_mean_size": 13.1, "mean_absolute_difference_in_changes_between_members_as_percent_of_their_mean_size": 73.2}, "r²SCAN+rVV10 against rev-vdW-DF2": {"on_each_member's_sign": {"agree": 2, "disagree": 0}, "on_each_pair's_order": {"agree": 1, "disagree": 0}, "mean_difference": 2.25, "mean_absolute_difference_as_percent_of_the_mean_size": 1.7, "mean_absolute_difference_in_changes_between_members_as_percent_of_their_mean_size": 41.5}, "PBE0-D4 against rev-vdW-DF2": {"on_each_member's_sign": {"agree": 2, "disagree": 0}, "on_each_pair's_order": {"agree": 0, "disagree": 0, "too_close_to_tell": 1}, "mean_difference": -22.1, "mean_absolute_difference_as_percent_of_the_mean_size": 17.0, "mean_absolute_difference_in_changes_between_members_as_percent_of_their_mean_size": 80.5}}}]}